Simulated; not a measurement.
{"formula": "Li4PtRhO6", "space_group": "C2", "property": "effective masses", "method": {"name": "r²SCAN without spin–orbit coupling or phonons, as the bare bands' conductivity masses, averaged over each edge's carriers at 300 K", "program": "The DFT code and BoltzTraP2 26.3.1"}, "notes": ["A carrier's mass is the harmonic mean over directions.", "The distance to the next band is the least at one k-point, among the states within 0.1 eV of the edge.", "Spin–orbit coupling on its heavy atoms can change the masses markedly.", "The moments are held in their order, which a real crystal may have lost at 300 K. Another order, even of nearly the same energy, can halve or double a heavy mass.", "Values are capped at 50 mₑ. A heavier mass is only rough, and the interpolation's noise can make it far too light.", "The remaining notes are on the crystal's structure and ground state.", "The magnetic orders were compared without spin–orbit coupling, which is strong on Rh, and can change which is lowest.", "r²SCAN can choose the wrong magnetic order, or give one to a crystal that really has none."], "caution": "Some of these results are doubtful; see the notes after them.", "values": {"electron_mass_mₑ": 27, "electron_masses_by_direction_mₑ": {"along b": 16, "along a": 23, "normal to the ab plane": "over 50"}, "electron_density_of_states_mass_mₑ": 14, "effective_density_of_conduction_states_at_300_K_per_cm3": 1.3e+21, "distance_to_the_next_conduction_band_of_its_spin_eV": 2.01, "hole_mass_mₑ": 5.8, "hole_masses_by_direction_mₑ": {"at 6° from a": 2.9, "along b": 7.9, "at 6° from the normal to the ab plane": 18}, "hole_density_of_states_mass_mₑ": 7.9, "effective_density_of_valence_states_at_300_K_per_cm3": 5.6e+20, "distance_to_the_next_valence_band_of_its_spin_eV": 0.1}, "structure": {"cell": {"a": 5.189, "b": 8.804, "c": 5.091, "beta": 110.08}, "sites": [["Li", "2a", 0, 0, 0], ["Li", "2a", 0, 0.3181, 0], ["Li", "2a", 0, 0.647, 0], ["Li", "2b", 0, 0.1508, 0.5], ["Pt", "2b", 0, 0.8211, 0.5], ["Rh", "2b", 0, 0.4867, 0.5], ["O", "4c", 0.2363, 0.6534, 0.7397], ["O", "4c", 0.2492, 0.4816, 0.2642], ["O", "4c", 0.2492, 0.8313, 0.2715]], "relaxed_in": "r²SCAN", "starting_structure": "a calculated one from the Open Quantum Materials Database"}, "ground_state": {"method": "r²SCAN", "program": "dft", "energy_above_hull_meV_per_atom": 9, "magnetic_order": "antiferromagnetic"}, "notes_on_the_results": {"notes": ["Electrons: 15.5 mₑ along b, 23.2 along a and 500 normal to the ab plane, with a harmonic mean of 27.3. Their density-of-states mass, with all bands and valleys, is 13.8 mₑ. At the edge's own wavevector, the next band of its spin lies 2.49 eV higher. Among the states within 0.1 eV of the edge, that vertical distance falls to about 2.01 eV.", "The gap of these bands, 0.25 eV, is well under HSE06's, 1.59, but HSE06 can overstate the gaps of such compounds, so either may be the nearer.", "The real crystal may be a metal, without these band edges.", "The magnetic cell is twice as large as the crystal's primitive cell. That folds the bands, so the next band can be the same one, brought from another wavevector.", "The remaining notes are on the crystal's structure and ground state.", "Without a U, the gap in r²SCAN of a compound with moments on an open d shell can be several times too narrow."], "on_the_method": {"known_error": "We have no test on magnets or on bands as narrow as its electrons' and holes', whose masses depend strongly on the functional, and whose real carriers often hop as small polarons."}}, "run_times": {"this_property": ["r²SCAN single point with band energies, 4 runs (24 atoms, 196 k-points, spin-polarised): from 15 s (bands at 78 k-points) to 3.7 min (bands at 320 k-points) on 16 vCPUs, summing to 7.0 min.", "BoltzTraP2, band interpolation and Boltzmann transport (24 atoms, 10 bands, 338 irreducible k-points): 6 s on 4 vCPUs (AMD EPYC).", "Together these used 1.9 vCPU-hours."]}}